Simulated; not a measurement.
{"formula": "AgMgCr2O8", "space_group": "C2/m", "property": "altermagnetism and spin splitting", "method": {"name": "r²SCAN", "program": "dft", "known_error": "Its classing of a given order agreed with a second analysis for all 137 antiferromagnets in our tests, so it is as sure as the calculated order and structure."}, "notes": ["In the calculated order, spins are opposed in all of the Ag–Ag pairs at 5.20 Å and in none at 5.54 Å. The real crystal's pattern can be another.", "The remaining notes are on the crystal's structure and ground state.", "r²SCAN can choose the wrong magnetic order, or give one to a crystal that really has none."], "caution": "The crystal's structure or ground state is in some doubt; see the notes after the results.", "values": {"is_altermagnet": false, "largest_spin_moment_within_a_sphere_μB": 0.43}, "structure": {"cell": {"a": 8.795, "b": 5.545, "c": 6.385, "beta": 92.53}, "sites": [["Ag", "2a", 0, 0, 0], ["Mg", "2c", 0, 0, 0.5], ["Cr", "4i", 0.3612, 0, 0.7549], ["O", "4i", 0.2327, 0, 0.5672], ["O", "4i", 0.2823, 0, 0.9737], ["O", "8j", 0.03, 0.2486, 0.2605]], "relaxed_in": "r²SCAN", "starting_structure": "a calculated one from the Alexandria database"}, "ground_state": {"method": "r²SCAN", "program": "dft", "energy_above_hull_meV_per_atom": 24, "magnetic_order": "antiferromagnetic"}, "notes_on_the_results": {"notes": ["It isn't an altermagnet, since a translation takes one spin's atoms to the other's, which makes the two spins' bands the same at every k-point. None of the orders that were searched is one.", "The remaining notes are on the crystal's structure and ground state.", "The crystal's relaxation began in space group P-3m1 with 12 atoms in the primitive cell, and didn't keep that symmetry.", "Without a U, the gap in r²SCAN of a compound with moments on an open d shell can be several times too narrow."]}}